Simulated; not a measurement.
{"formula": "ScCu4Si2", "space_group": "P4_2/mnm", "property": "optical response and colour of a metal", "method": {"name": "r²SCAN", "program": "dft", "known_error": "In our tests on 21 metals, its reflectance near 633 nm missed the measured one by 4 percentage points in the median, but by 19 to 28 in copper, TiN and AuAl₂, and in an earlier test by 38 in VN."}, "notes": ["The spectrum is that of independent particles, without local fields or spin–orbit coupling. The free electrons' damping isn't calculated, but taken as 0.1 eV. The transitions between bands are smeared by 0.1 eV, and their lifetimes, which would smooth peaks and dips, are left out.", "A reflectance is a flat surface's at normal incidence, and the colour is that of its mirror reflection in daylight. They and ε are means over polarisations. The film is free-standing and has that mean ε, and the sunlight is AM1.5G. The sphere is far smaller than the wavelength, and a value for a range is a mean over photon energy.", "r²SCAN puts the filled d bands of Cu too high, so any transitions from them begin too low, in a true metal by some tenths of an eV.", "The lowest plasmon is taken as the first energy at which ε₁ rises through zero with an ε₂ under 2, or under 5 if that zero is sharp. The strongest peak of energy loss can lie far higher. Over 8 eV ε₁ often grazes zero, so the plasmon can be many eV wide, and another zero could have counted. Its energy hasn't been tested against measurement."], "values": {"unscreened_plasma_energy_of_free_electrons_eV": 3.86, "least_unscreened_plasma_energy_over_polarisations_eV": 3.31, "polarisation_of_plasmon_and_onset": "along c", "lowest_plasmon_eV": 16.94, "interband_onset_eV": null, "reflectance_percent": {"450 nm": 43, "550 nm": 50, "633 nm": 49, "650 nm": 50}, "permittivity_at_633_nm": {"ε1": -1.1, "ε2": 13}, "interband_ε2": {"0.5 eV": 93, "0.75 eV": 61, "1 eV": 43, "1.25 eV": 32, "1.5 eV": 17, "2 eV": 14, "3 eV": 12, "5 eV": 8.5}, "plasmonic_quality_−ε1/ε2_at_633_nm": 0.08, "colour_CIELAB": {"L*": 76, "a*": -1, "b*": 6, "C*": 6}, "sunlight_absorbed_by_an_opaque_piece_percent": 40, "daylight_through_a_10_nm_film_percent": 32, "width_of_hyperbolic_range_eV": 0.0, "absorption_of_a_small_sphere_in_water_um2_per_um3": {"400 to 700 nm": 19, "700 to 1350 nm": 5.6}, "mean_interband_ε2_from_800_to_2500_nm": 46}, "structure": {"cell": {"a": 7.062, "c": 3.798}, "sites": [["Sc", "2a", 0, 0, 0], ["Cu", "8i", 0.1555, 0.5925, 0], ["Si", "4f", 0.2838, 0.2838, 0]], "relaxed_in": "r²SCAN", "starting_structure": "a calculated one from the Alexandria database"}, "ground_state": {"method": "r²SCAN", "program": "dft", "energy_above_hull_meV_per_atom": 13, "magnetic_order": "none"}, "notes_on_the_results": {"notes": ["The free electrons' plasma energy is 3.86 eV (3.3 across c and 4.8 along c). The plasmon is given for light polarised along c, where the crystal conducts best. That polarisation's ε₁ first rises through zero at 2.55 eV, but with an ε₂ of 9.6 that is too damped to count as a plasmon. The lowest zero that is sharp, or has little loss, is the plasmon at 16.94 eV.", "For light polarised along c, the ε₂ of the transitions between bands is already over 1 at 0.3 eV, the lowest energy that is looked at, so no onset is given. A clear window, in which it stays under 1 just above the plasmon, is looked for only where the plasmon lies under 5 eV.", "At 633 nm, depending on the polarisation, it reflects 48% across c and 51% along c, a contrast of 2 points by the unrounded values.", "The absorption of a small sphere of it in water has no strong, clear peak between 0.5 and 5 eV, but rises to 56 μm² per μm³ by 5 eV. The sphere's plasmon needs ε₁ near −3.5 and a small ε₂.", "From 3.43 eV to 4.12 eV, ε₁ is negative for one polarisation and positive for another, and that is the widest of several such stretches. But to count as hyperbolic it has to be larger in size than ε₂ in both, and no such range is 0.05 eV wide. Within that stretch it comes nearest at 4.03 eV, where ε is −1.2 + 10i across c and 1.7 + 14i along c."]}, "run_times": {"this_property": ["r²SCAN single point with independent-particle optics (14 atoms, 300 k-points, 70 empty bands, k·p interpolation between the k-points): 39 min on 4 vCPUs (Intel Xeon 6975P-C)."]}}